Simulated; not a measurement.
{"formula": "LaCuGe3", "space_group": "Cmmm", "property": "optical response and colour of a metal", "method": {"name": "r²SCAN", "program": "dft", "known_error": "In our tests on 21 metals, its reflectance near 633 nm missed the measured one by 4 percentage points in the median, but by 19 to 28 in copper, TiN and AuAl₂, and in an earlier test by 38 in VN."}, "notes": ["The spectrum is that of independent particles, without local fields or spin–orbit coupling. The free electrons' damping isn't calculated, but taken as 0.1 eV. The transitions between bands are smeared by 0.1 eV, and their lifetimes, which would smooth peaks and dips, are left out.", "A reflectance is a flat surface's at normal incidence, and the colour is that of its mirror reflection in daylight. They and ε are means over polarisations. The film is free-standing and has that mean ε, and the sunlight is AM1.5G. The sphere is far smaller than the wavelength, and a value for a range is a mean over photon energy.", "r²SCAN puts the filled d bands of Cu too high, so any transitions from them begin too low, in a true metal by some tenths of an eV. r²SCAN misplaces the f levels of La, so the transitions from or to them are unreliable.", "The lowest plasmon is taken as the first energy at which ε₁ rises through zero with an ε₂ under 2, or under 5 if that zero is sharp. The strongest peak of energy loss can lie far higher. Over 8 eV ε₁ often grazes zero, so the plasmon can be many eV wide, and another zero could have counted. Its energy hasn't been tested against measurement."], "caution": "The crystal's structure or ground state is in some doubt; see the notes after the results.", "structure": {"cell": {"a": 4.254, "b": 21.775, "c": 4.35}, "sites": [["La", "4i", 0, 0.1666, 0], ["Cu", "4j", 0, 0.3911, 0.5], ["Ge", "4i", 0, 0.4438, 0], ["Ge", "4j", 0, 0.0559, 0.5], ["Ge", "4j", 0, 0.2812, 0.5]], "relaxed_in": "r²SCAN", "starting_structure": "a guess, made by putting other elements into a known structure and scaling its cell"}, "values": {"unscreened_plasma_energy_of_free_electrons_eV": 3.97, "least_unscreened_plasma_energy_over_polarisations_eV": 2.37, "polarisation_of_plasmon_and_onset": "along c", "lowest_plasmon_eV": 14.7, "interband_onset_eV": null, "reflectance_percent": {"450 nm": 53, "550 nm": 55, "633 nm": 58, "650 nm": 59}, "permittivity_at_633_nm": {"ε1": -2.8, "ε2": 16}, "interband_ε2": {"0.5 eV": 96, "0.75 eV": 51, "1 eV": 30, "1.25 eV": 27, "1.5 eV": 25, "2 eV": 16, "3 eV": 14, "5 eV": 8.7}, "plasmonic_quality_−ε1/ε2_at_633_nm": 0.17, "colour_CIELAB": {"L*": 79, "a*": 0, "b*": 2, "C*": 2}, "sunlight_absorbed_by_an_opaque_piece_percent": 38, "daylight_through_a_10_nm_film_percent": 26, "width_of_hyperbolic_range_eV": 0.0, "absorption_of_a_small_sphere_in_water_um2_per_um3": {"400 to 700 nm": 16, "700 to 1350 nm": 4.4}, "mean_interband_ε2_from_800_to_2500_nm": 41}, "ground_state": {"method": "r²SCAN", "program": "dft", "energy_above_hull_meV_per_atom": 58, "magnetic_order": "none"}, "notes_on_the_results": {"notes": ["The free electrons' plasma energy is 3.97 eV (4.5 along a, 2.4 along b and 4.6 along c). The plasmon is given for light polarised along c, where the crystal conducts best. With the transitions between bands, the lowest plasmon lies at 14.70 eV, where that polarisation's ε₁ rises through zero and ε₂, with the free electrons' part, is 0.48.", "For light polarised along c, the ε₂ of the transitions between bands is already over 1 at 0.3 eV, the lowest energy that is looked at, so no onset is given. A clear window, in which it stays under 1 just above the plasmon, is looked for only where the plasmon lies under 5 eV.", "At 633 nm, by axis, ε is −6.4 + 17i along a, 10 + 17i along b and −12 + 15i along c. Depending on the polarisation, it reflects 60% along a, 46% along b and 68% along c, a contrast of 22 points.", "The absorption of a small sphere of it in water has no strong, clear peak between 0.5 and 5 eV, but rises to 64 μm² per μm³ by 5 eV. The sphere's plasmon needs ε₁ near −3.5 and a small ε₂.", "From 0.62 eV to 3.96 eV, ε₁ is negative for one polarisation and positive for another. But to count as hyperbolic it has to be larger in size than ε₂ in both, and no such range is 0.05 eV wide. Within that stretch it comes nearest at 2.12 eV, where ε is −4.5 + 18i along a, 11 + 17i along b and −8.8 + 13i along c.", "The remaining notes are on the crystal's structure and ground state.", "Another structure of this formula, one from Alexandria in space group P2/m, lies 11 meV per atom below the crystal."]}, "run_times": {"this_property": ["r²SCAN single point with independent-particle optics (10 atoms, 280 k-points, 156 bands, k·p interpolation between the k-points): 3.1 min on 4 vCPUs (Intel Xeon)."]}}